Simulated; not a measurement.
{"formula": "Y5Rh2Au", "space_group": "I4/mcm", "property": "orbital make-up of the electronic states", "method": {"name": "r²SCAN, with Löwdin's projections of the states", "program": "our DFT code", "known_error": "In our tests on 61 crystals, our DFT code and VASP agreed within 0.05 eV on a centre and 1 point on a share nine times in ten, but another choice of orbitals often changes a share by 10 to 60% of itself, and typically moves a centre by 0.1 eV, or by 0.3 for an early metal's d and 0.7 for a metal's p."}, "notes": ["Our DFT code projects the states on free atoms' orbitals, made orthogonal by Löwdin's method, and our own script averages over energy, so counts and shares are approximate.", "A shell's centre is the mean energy of the middle 80% of its filled states, over all its element's atoms, and its marks are the means around their 10% and 90% points. Its count includes its share of the bonds, so a formally empty shell has one too.", "Energies are from the Fermi level, and states are counted down to −12 eV, or −17 for Y 4d. A shell may have gaps between its marks, so its centre is a mean and needn't be a level. Weight in a distant band can pull a mark far out, and the centre too.", "Densities of states are of both spins, and are converged to about 5%, except beside narrow peaks and in dips. Those at the Fermi level are averaged over about 0.1 eV, so beside a steep edge they take in its tail.", "The rest of the states lies in shells that aren't named, such as most elements' outer s, or in no orbital, as between the atoms. Most metals' empty p shells aren't projected on, so their neighbours' counts and shares take in part of that weight.", "The d shell of Y is wide enough to take in part of the neighbours' states, so its weight in the filled states and at the Fermi level can be too high.", "These states are calculated without spin–orbit coupling, which would split Au 5d."], "caution": "The crystal's structure or ground state is in some doubt; see the notes after the results.", "structure": {"cell": {"a": 7.582, "c": 13.55}, "sites": [["Y", "4c", 0, 0, 0], ["Y", "16l", 0.1653, 0.6653, 0.1393], ["Rh", "8h", 0.3648, 0.8648, 0], ["Au", "4a", 0, 0, 0.25]], "relaxed_in": "r²SCAN", "starting_structure": "a calculated one from the Alexandria database"}, "values": {"filled_shells": {"Y 4d": {"electrons_per_atom": 2.0, "centre_eV": -1.97, "lower_mark_eV": -4.2, "upper_mark_eV": -0.3}, "Rh 4d": {"electrons_per_atom": 8.4, "centre_eV": -2.68, "lower_mark_eV": -3.4, "upper_mark_eV": -1.7}, "Au 5d": {"electrons_per_atom": 9.6, "centre_eV": -4.89, "lower_mark_eV": -5.0, "upper_mark_eV": -4.6}}, "states_at_the_fermi_level_per_eV_per_atom": 0.6, "mean_states_per_eV_per_atom_in_ranges_from_the_fermi_level": {"−1.5 to 0 eV": 0.58, "−0.3 to 0 eV": 0.72, "0 to 0.3 eV": 0.75, "0 to 1.5 eV": 1.1}, "shares_at_the_fermi_level_percent": {"Y 4d": 71, "Rh 4d": 8, "Au 5d": 1, "the rest": 20}, "states_at_the_fermi_level_per_eV_per_atom_of_its_element": {"Y 4d": 0.69, "Rh 4d": 0.19, "Au 5d": 0.06}}, "ground_state": {"method": "r²SCAN", "program": "our DFT code", "energy_above_hull_meV_per_atom": 8, "magnetic_order": "ferromagnetic", "kind_of_order_is_decided_in_this_method": false}, "notes_on_the_results": {"notes": ["Within 1.5 eV of the Fermi level the density of states, per eV and atom and averaged over about 0.1 eV, is highest (1.32) at +0.55 eV. Within 1.5 eV of the Fermi level it is lowest (0.38) at −1.25 eV.", "The remaining notes are on the crystal's structure and ground state.", "The magnetic order is undecided, since the lowest states are too close to rank with confidence. DFT often gives a metal weak moments that the real one lacks, so this one's may not be real."]}, "run_times": {"this_property": ["Our DFT code, r²SCAN single point with density of states (16 atoms, 6×6×6 k-mesh, 10×10×10 k-mesh for the density of states, spin-polarised): 7.4 min on 16 vCPUs (AMD EPYC)."]}}